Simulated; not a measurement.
{"formula": "Cs2ThCl6", "space_group": "P-3m1", "property": "relaxed structure and formation energy", "method": {"name": "r²SCAN+rVV10", "program": "our DFT code", "known_error": "On compounds with a large volume per atom in our tests, it missed measured formation enthalpies by 0.06 eV per atom and volumes by 1.7% on average. Its competing phases and elements may have used one too. Put on one zero, their energies agreed within 0.13 meV per atom in nine of ten, but about one magnetic run in fifty ended in another state."}, "notes": ["A learned potential took the relaxation's first steps, and DFT finished it. No distortion of lower symmetry was looked for, except any that an order of spins or orbitals brings, so the crystal may be unstable against one.", "The values with spin–orbit coupling rest on a further run, with no atom moved. All the others leave it out. In our tests on ThN and ThTe, the coupling raised the formation energy by 0.01 eV per atom in our DFT code, but by 0.06 and 0.03 in VASP.", "The hull is built from a list of measured and predicted phases of these elements, in the same method. Most of those were relaxed by a learned potential and then loosely by DFT, which in a few left the potential's cell as it was.", "In our tests the cohesive energies of Th to Cm missed by up to 1 eV per atom.", "The formation energy is relative to bcc Cs, fcc Th and Cl₂ molecules.", "A real form can lie above another if it is made at high pressure or temperature. DFT can also misrank two forms, as r²SCAN puts rutile above anatase, and hcp Co above bcc.", "Thorium has no stable isotope, so this crystal is radioactive.", "The gap of a halide in r²SCAN+rVV10 is typically 25 to 35% too narrow, by our tests."], "values": {"formation_energy_eV_per_atom": -2.559, "energy_above_hull_meV_per_atom": 14, "cohesive_energy_eV_per_atom": 4.31, "band_gap_eV": 5.2, "gap_is_direct": false, "least_direct_gap_eV": 5.23, "density_g_per_cm3": 4.01, "volume_Å3_per_atom": 32.68, "magnetic_order": "none", "formation_energy_with_spin_orbit_eV_per_atom": -2.559, "band_gap_with_spin_orbit_eV": 5.15, "least_direct_gap_with_spin_orbit_eV": 5.17, "dimensions_of_bonding": 3, "is_polar": false, "nearest_neighbours_Å": {"Th–Cl": 2.68, "Cs–Cl": 3.62}, "neighbours": {"Cs": "12 Cl (3 at 3.62, 3 at 3.70 and 6 at 3.77 Å) [CsCl₁₂ anticuboctahedron]", "Th": "6 Cl at 2.68 Å [ThCl₆ octahedron]", "Cl": "1 Th at 2.68 Å and 4 Cs (1 at 3.62, 1 at 3.70 and 2 at 3.77 Å)"}, "lowest_mixture_of_other_formulas": [{"formula": "ThCl4", "space_group": "I4_1/a", "share_of_atoms": 0.556, "formation_energy_eV_per_atom": -2.589, "structure_is_from": "the Materials Project"}, {"formula": "CsCl", "space_group": "Pm-3m", "share_of_atoms": 0.444, "formation_energy_eV_per_atom": -2.341, "structure_is_from": "the Materials Project"}], "energy_above_that_mixture_meV_per_atom": -80}, "measured": ["Measured at an unlisted temperature: a = 7.614 Å and c = 6.038 Å (Acta Crystallographica 9, 827, 1956; COD 2310668). The relaxed volume is 3.0% smaller. In the measured cell, the relaxed fractional coordinates put every atom within 0.11 Å of its measured place.", "Measured: formation enthalpy -508.7 kcal/mol (298 K, solution calorimetry).", "Measured: volume 33.68 Å³/atom (diffraction)."], "structure": {"cell": {"a": 7.541, "c": 5.972}, "sites": [["Cs", "2d", "1/3", "2/3", 0.2624], ["Th", "1a", 0, 0, 0], ["Cl", "6i", 0.1718, 0.8282, 0.754]], "relaxed_in": "r²SCAN+rVV10", "before_relaxation": {"source": "a measured one from the Crystallography Open Database", "space_group": "P-3m1", "cell": {"a": 7.614, "c": 6.038}, "sites": [["Cs", "2d", "1/3", "2/3", 0.25], ["Th", "1a", 0, 0, 0], ["Cl", "6i", 0.178, 0.822, 0.744]]}}, "notes_on_the_results": {"notes": ["The crystal lies 14 meV per atom above another structure of this formula, one from our own calculations in space group C2/c. That structure has a formation energy of −2.572 eV per atom and 30.8 Å³ per atom, and is listed with 18 atoms in its primitive cell. On its own mesh of k-points, that structure's gap is 4.4 eV in r²SCAN+rVV10.", "The relaxed crystal is itself among the listed phases, one from the Materials Project, and the Materials Project or the COD lists a sample in its space group.", "No moments survive from a start with parallel spins.", "The band gap is indirect, from Γ to A. The least direct gap lies at a point near k = (0, 0.26, 0.34). Here k is in the reciprocal axes of the conventional cell."]}, "run_times": {"relaxation_and_ground_state": ["Our DFT code, r²SCAN+rVV10 single point, 3 runs (9 atoms): from 8 s (36 k-points) to 11 s (175 k-points) on 4 vCPUs (AMD EPYC), summing to 29 s.", "Our DFT code, r²SCAN+rVV10 relaxation (9 atoms, 36 k-points, 5 steps): 13 s on 4 vCPUs (AMD EPYC).", "Our DFT code, r²SCAN+rVV10 single point with band energies (9 atoms, 36 k-points, bands at 55 k-points): 7 s on 16 vCPUs (AMD EPYC).", "Our DFT code, r²SCAN+rVV10 single point with band energies (9 atoms, 36 k-points, bands at 31 k-points): 11 s on 4 vCPUs (AMD EPYC).", "Our DFT code, r²SCAN+rVV10+SOC single point with band energies (9 atoms, 36 k-points, bands at 10 k-points): 10 s on 16 vCPUs (AMD EPYC).", "Together these used 8.1 vCPU-minutes."]}}